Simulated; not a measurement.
{"formula": "LuNiGe3", "space_group": "Cmmm", "property": "electric field gradients and quadrupole couplings", "method": {"name": "r²SCAN", "program": "our DFT code", "known_error": "In our tests on 74 crystals, 83 quadrupole couplings of various elements lay typically 10% from the measured ones, and within 25% four times in five, though small ones can be far off."}, "notes": ["The gradients are for atoms at rest. Vzz is the tensor's principal value of largest size. A coupling is the size of eQVzz/h, for the isotope's tabulated quadrupole moment Q (Stone, IAEA, INDC(NDS)-0833, 2021). A site's number counts its element's sites in the structure's order.", "Spin–orbit coupling is left out, which can move the gradients at and beside Lu. In our tests it moved some heavy elements' by next to nothing, and Bi's in Bi₂Se₃ by over half.", "The gradient at Ni is less sure than the known error says. In our repeats of gradients over 0.3 × 10²¹ V/m² that passed our other checks, our DFT code's and VASP's sizes differed by over a quarter at 17 of 48 sites of Ni and 12 of 44 of Ir, against 4% of all others."], "caution": "Some of these results are doubtful; see the notes after them.", "values": {"sites": {"Lu": {"Vzz_1e21_V_per_m2": 2.99, "asymmetry": 0.71, "isotope": "175Lu", "quadrupole_coupling_size_MHz": 252, "highest_NQR_line_MHz": 51.2}, "Ni": {"Vzz_1e21_V_per_m2": -3.04, "asymmetry": 0.25, "isotope": "61Ni", "quadrupole_coupling_size_MHz": 11.9, "highest_NQR_line_MHz": 6.01}, "Ge1": {"Vzz_1e21_V_per_m2": 10.6, "asymmetry": 0.22, "Vzz_axis": "along a", "isotope": "73Ge", "quadrupole_coupling_size_MHz": 50.4, "highest_NQR_line_MHz": 8.36}, "Ge2": {"Vzz_1e21_V_per_m2": 10.5, "asymmetry": 0.15, "Vzz_axis": "along c", "isotope": "73Ge", "quadrupole_coupling_size_MHz": 49.8, "highest_NQR_line_MHz": 8.28}, "Ge3": {"Vzz_1e21_V_per_m2": 8.41, "asymmetry": 0.39, "Vzz_axis": "along a", "isotope": "73Ge", "quadrupole_coupling_size_MHz": 39.9, "highest_NQR_line_MHz": 6.56}}}, "structure": {"cell": {"a": 4.044, "b": 21.333, "c": 4.014}, "sites": [["Lu", "4i", 0, 0.1685, 0], ["Ni", "4j", 0, 0.3887, 0.5], ["Ge", "4i", 0, 0.4425, 0], ["Ge", "4j", 0, 0.0579, 0.5], ["Ge", "4j", 0, 0.2831, 0.5]], "relaxed_in": "r²SCAN", "starting_structure": "a calculated one from the Materials Project"}, "ground_state": {"method": "r²SCAN", "program": "our DFT code", "energy_above_hull_meV_per_atom": 6, "magnetic_order": "none"}, "notes_on_the_results": {"notes": ["By Löwdin's projections, Ge1's p orbital along the axis of Vzz holds 0.85 electrons, and the two across it 0.97 each on average; Ge2's p orbital along the axis of Vzz holds 0.85 electrons, and the two across it 0.97 each on average; Ge3's p orbital along the axis of Vzz holds 0.88 electrons, and the two across it 1.08 each on average. These counts move charge from anions to cations, so they compare only between sites with like neighbours, and to about 0.03 electron. In our tests an imbalance of under 0.2 electron followed the gradient poorly.", "At Lu and Ni, a coarser mesh of k-points may change the gradient by up to a quarter, or by 0.04 × 10²¹ V/m² where it is small."]}, "run_times": {"this_property": ["Our DFT code, r²SCAN single point with electric field gradients, 2 runs (10 atoms): 24 s (1,024 k-points) and 43 s (2,340 k-points) on 16 vCPUs (AMD EPYC).", "Our DFT code, r²SCAN single point (10 atoms, 528 k-points): 33 s on 4 vCPUs (AMD EPYC).", "Together these used 20 vCPU-minutes."]}}